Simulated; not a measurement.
{"formula": "Hg4CdTeSe4", "space_group": "I-4m2", "property": "Raman spectrum", "method": {"name": "harmonic modes at Γ, from force constants by displacements in r²SCAN+rVV10", "program": "The DFT code, with our own scripts for the modes and their symmetries", "known_error": "In our tests on 8 metals, half of 23 measured Raman lines were met within 2.1%, but three were 13 to 15% off."}, "notes": ["Only a few kinds of bond are examined in naming a mode's motion, so it may also stretch others.", "The lines' areas aren't calculated.", "The k-points can move a metal's low modes far: in our tests a denser mesh raised one by half in one metal, and made a large imaginary one real in another.", "Wavevectors q are in the reciprocal axes of the conventional cell.", "The values leave out spin–orbit coupling."], "caution": "Some of these results are doubtful; see the notes after them.", "structure": {"cell": {"a": 4.404, "c": 30.912}, "sites": [["Hg", "4e", 0, 0, 0.1942], ["Hg", "4e", 0, 0, 0.4037], ["Cd", "2a", 0, 0, 0], ["Te", "2c", 0, 0.5, 0.25], ["Se", "4f", 0, 0.5, 0.0476], ["Se", "4f", 0, 0.5, 0.6452]], "relaxed_in": "r²SCAN+rVV10", "starting_structure": "a calculated one, made by putting other elements into a structure from the Materials Project or the Crystallography Open Database and relaxing it with the learned potential PET-OMat"}, "values": {"lines_allowed_by_symmetry": 18, "strongest_line_cm-1": null, "strongest_line_percent_of_area": null, "strongest_line_efficiency_1e-9_per_cm_per_sr": null, "total_efficiency_1e-9_per_cm_per_sr": null, "lines": [{"frequency_cm-1": 5, "symmetry": "E", "kinetic_energy_and_motion": "Hg 81%"}, {"frequency_cm-1": 20, "symmetry": "E", "kinetic_energy_and_motion": "Hg 81%"}, {"frequency_cm-1": 21, "symmetry": "E", "kinetic_energy_and_motion": "Hg 80%, Se 16%"}, {"frequency_cm-1": 31, "symmetry": "E", "kinetic_energy_and_motion": "Cd 53%, Se 29%, Hg 16%"}, {"frequency_cm-1": 56, "symmetry": "A1", "kinetic_energy_and_motion": "Hg 80%, Se 20%"}, {"frequency_cm-1": 58, "symmetry": "B2", "kinetic_energy_and_motion": "Hg 55%, Cd 16%, Se 15%"}, {"frequency_cm-1": 91, "symmetry": "A1", "kinetic_energy_and_motion": "Hg 96%"}, {"frequency_cm-1": 100, "symmetry": "B2", "kinetic_energy_and_motion": "Hg 48%, Cd 31%, Se 17%"}, {"frequency_cm-1": 116, "symmetry": "E", "kinetic_energy_and_motion": "Te 51%, Hg 31%, Se 18%"}, {"frequency_cm-1": 127, "symmetry": "B2", "kinetic_energy_and_motion": "Te 33%, Hg 28%, Se 26%"}, {"frequency_cm-1": 138, "symmetry": "E", "kinetic_energy_and_motion": "Se 67%, Hg 20%; stretches Hg–Se"}, {"frequency_cm-1": 146, "symmetry": "E", "kinetic_energy_and_motion": "Se 74%, Hg 16%; stretches Hg–Se"}, {"frequency_cm-1": 149, "symmetry": "B2", "kinetic_energy_and_motion": "Se 49%, Te 39%"}, {"frequency_cm-1": 159, "symmetry": "E", "kinetic_energy_and_motion": "Se 82%; stretches Hg–Se"}, {"frequency_cm-1": 164, "symmetry": "A1", "kinetic_energy_and_motion": "Se 80%, Hg 20%; stretches Hg–Se"}, {"frequency_cm-1": 168, "symmetry": "A1", "kinetic_energy_and_motion": "Se 95%; stretches Hg–Se"}, {"frequency_cm-1": 178, "symmetry": "B2", "kinetic_energy_and_motion": "Se 69%, Cd 28%; stretches Cd–Se and Hg–Se"}, {"frequency_cm-1": 180, "symmetry": "E", "kinetic_energy_and_motion": "Se 70%, Cd 28%; stretches Cd–Se"}], "optical_modes_by_where_symmetry_allows_them": {"Raman": "4A1", "Raman and infrared": "5B2 + 9E"}}, "ground_state": {"method": "r²SCAN+rVV10", "program": "dft", "energy_above_hull_meV_per_atom": 23, "magnetic_order": "none"}, "notes_on_the_results": {"notes": ["In r²SCAN+rVV10 the crystal has no gap, so any laser would be in resonance.", "The lowest frequency is too near zero to tell whether the crystal would distort, since for such a vibration a real one under 20 cm⁻¹ can't be told from an imaginary one.", "Its harmonic spectrum, by frozen waves, leaves it unsettled whether any mode is imaginary. The lowest came out at 1i cm⁻¹ at the zone-boundary point q = (0, 0, 1).", "The remaining notes are on the crystal's structure and ground state.", "The ground state's bands, in r²SCAN+rVV10, touch or overlap only slightly, and that functional can close a real gap."]}, "run_times": {"this_property": ["r²SCAN+rVV10 finite-difference Γ-point phonons with their ground state (10 atoms, 288 k-points): 17 min on 16 vCPUs (Intel Xeon)."]}}